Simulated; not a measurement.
{"formula": "AgAl3As2Te2", "space_group": "P-4m2", "property": "self-trapping of a carrier as a small polaron", "of": {"carrier": "hole"}, "method": {"name": "r²SCAN+rVV10 supercell at one k-point, searched from several distortions in PBEsol, with the carrier's self-interaction avoided by taking its energy from an orbital of the distorted, neutral cell and its forces from a run with a twentieth of it", "program": "VASP 6.6.1, with our DFT code for the permittivities", "known_error": "In 34 cases in oxides and halides, of which only three were free holes, it agreed with measurement on whether a carrier traps itself."}, "notes": ["A starting distortion around a single atom was calculated for Te, Ag and As, and for no other element.", "Only a few of the crystal's bonds and sites were distorted, so a trap elsewhere isn't ruled out.", "The values leave out spin–orbit coupling.", "The remaining notes are on the crystal's structure and ground state.", "r²SCAN+rVV10 puts Cu's and Ag's filled d levels too high, so such a compound's gap is typically 0.6 to 1.1 eV too narrow, and can close."], "structure": {"cell": {"a": 4.123, "c": 12.369}, "sites": [["Ag", "1a", 0, 0, 0], ["Al", "1d", 0, 0, 0.5], ["Al", "2f", 0.5, 0.5, 0.2775], ["As", "2g", 0, 0.5, 0.3886], ["Te", "2g", 0, 0.5, 0.8522]], "relaxed_in": "r²SCAN+rVV10", "starting_structure": "a calculated one, made by putting other elements into a structure from the Materials Project or the Crystallography Open Database and relaxing it with the learned potential PET-OMat"}, "values": {"trapping_energy_eV": 0.0}, "ground_state": {"method": "r²SCAN+rVV10", "program": "our DFT code", "energy_above_hull_meV_per_atom": 32, "magnetic_order": "none"}, "notes_on_the_results": {"notes": ["The supercell has 64 atoms, and its images lie 11.7 Å apart. In that cell, at one mean-value k-point, away from Γ, VASP relaxed five starting distortions with PBEsol, and then with r²SCAN+rVV10 the lowest that stayed localised and the likeliest that didn't. In r²SCAN+rVV10, at that k-point, the undistorted cell's highest filled orbital is 71% on Te and 27% on Ag, counting only what lies within spheres about the atoms.", "No self-trapped hole was found. PBEsol kept the hole on and around one Te (one with 2 Ag and 2 Al neighbours), but in r²SCAN+rVV10 it spread too far to count as localised. So the trapping energy is given as 0. A large polaron, wider than the cell, isn't ruled out."]}, "run_times": {"this_property": ["Our DFT code, r²SCAN single point, 2 runs (8 atoms): 10 s (50 k-points) and 10 s (243 k-points) on 4 vCPUs.", "Our DFT code, r²SCAN single point with band energies, 2 runs (8 atoms, 50 k-points): 9 s (bands at 10 k-points) and 12 s (bands at 42 k-points) on 4 vCPUs (AMD EPYC).", "Our DFT code, r²SCAN DFPT Γ-point phonons, permittivity and Born charges with their ground state (8 atoms, 128 k-points, 432-point k-mesh for the density and further k-points of its own for the field's response): 54 s on 16 vCPUs (AMD EPYC).", "pydefect, finite-size charge corrections, 2 runs: 3 to 5 s each on 4 vCPUs (AMD EPYC)."]}}